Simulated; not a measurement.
{"formula": "CoS2", "space_group": "Pa-3", "property": "relaxed structure and ground state", "method": {"name": "PBE+D3", "program": "dft", "in_general": "The crystal is relaxed with density functional theory in a plane-wave PAW code, using PBE+D3, with spin. That is PBE, a GGA functional, with the D3(BJ) correction for dispersion forces. DFT starts from a learned potential's guess (PET-MAD or PET-OMat) where that lies near the starting structure, and from the starting structure too where the guess goes far. A few collinear magnetic orders are tried wherever a moment survives, and the relaxation keeps the starting symmetry unless such an order lowers it. All this is at 0 K, for perfectly ordered crystals, without zero-point energy, spin–orbit coupling or a Hubbard U.", "caveats": ["The ground state's runs didn't search the filling of the open d or f shell, so a state of lower energy, perhaps with a gap, may have been missed."]}, "structure": {"cell": {"a": 5.434}, "sites": [["Co", "4a", 0, 0, 0], ["S", "8c", 0.3854, 0.3854, 0.3854]], "relaxed_in": "PBE+D3", "starting_structure": "a measured one from the Crystallography Open Database", "before_relaxation": {"space_group": "Pa-3", "cell": {"a": 5.538}, "sites": [["Co", "4a", 0, 0, 0], ["S", "8c", 0.3899, 0.3899, 0.3899]]}}, "values": {"volume_Å3_per_atom": 13.37, "density_g_per_cm3": 5.09, "formation_energy_eV_per_atom": -0.503, "band_gap_eV": 0.0, "magnetic_order": "ferromagnetic", "net_spin_moment_μB_per_formula_unit": 0.97, "largest_atomic_spin_moment_μB": 0.85}, "measured": ["Measured at an unlisted temperature: a = 5.538 Å (Nowack et al., Acta Crystallographica B, 1991; COD 9007682). The relaxed volume is 5.5% smaller. In the measured cell, the relaxed fractional coordinates put every atom within 0.05 Å of its measured place. One S atom's nearest S in the measured crystal lies at 2.11 Å, and in the relaxed one those two lie 2.16 Å apart. Either the calculation or the measurement may be at fault, since published coordinates are often much less sure than the cell."], "notes_on_the_results": {"notes": ["Relaxed CoS₂: space group Pa-3, 12 atoms in the primitive cell, 13.37 Å³ per atom, 5.09 g/cm³", "Neighbours: Co has 6 S at 2.27 Å [CoS₆ octahedron, angles 86 to 94°]. S has 1 S at 2.16 Å and 3 Co at 2.27 Å. The shortest Co–Co distance is 3.84 Å.", "Formation energy: −0.503 eV per atom, from ferromagnetic hcp Co (space group P6_3/mmc) and orthorhombic S₈ (space group Fddd).", "Magnetism: ferromagnetic, with a net moment of 0.97 μB per formula unit (μ₀M = 0.283 T). The moments within atomic spheres, whose radii are about 0.4 of each atom's shortest bond and so grow with it, are Co 0.85, S 0.04 μB.", "This is the lowest state found from 13 collinear starts. On the structure relaxed from parallel spins, rougher runs with fewer k-points give the states these energies in meV per Co, by the share of Co–Co pairs that are opposed: parallel, 0; 1/3 at 3.84 Å and 1/3 at 5.43 Å (0.7 μB on Co), +26; 1/4 at 3.84 Å and half at 5.43 Å (0.7 μB on Co), +28; half at 3.84 Å and 2/3 at 5.43 Å (0.5 μB on Co), +40. With each relaxed and with the full k-points, the best other state, which has no moments, lies 39 meV per Co higher. An order that turns over less often, as with two layers up and two down, or unevenly, as with one spin in four, lies closer to parallel spins, at +25 meV per Co with the full k-points, but isn't counted as the best other state. At least one more order whose period is longer than the shortest in its direction lies closer too, and isn't counted either. The list leaves out further states, from +45 up.", "Band gap (PBE+D3): none, so it is a metal. The density of states at the Fermi level, averaged over about 0.1 eV, is 0.37 per eV per atom. Its spin polarisation is 73%, in favour of the majority spin. It isn't a half-metal: the minority spin has a gap of 1.11 eV, but the Fermi level lies 0.28 eV above it."]}, "run_times": {"this_calculation": ["PBE+D3 single point, 10 runs (12 atoms): from 4 s (250 k-points, light settings) to 70 s (250 k-points, spin-polarised, light settings) on 4 vCPUs (Intel Xeon), summing to 4.0 min.", "PBE+D3 single point, 11 runs (spin-polarised): from 5 s (24 atoms, 5×5×5 k-mesh, light settings) to 1.9 min (24 atoms, 432 k-points) on 16 vCPUs, summing to 6.4 min.", "PBE+D3 relaxation, 2 runs (spin-polarised): 9 s (12 atoms, 250 k-points, 6 steps) and 93 s (24 atoms, 144 k-points, 9 steps) on 16 vCPUs (AMD EPYC).", "PBE+D3 relaxation (12 atoms, 250 k-points, 6 steps): 19 s on 4 vCPUs (Intel Xeon).", "PBE+D3 single point with band energies (12 atoms, 864 k-points, bands at 98 k-points, spin-polarised): 9 s on 16 vCPUs (AMD EPYC).", "PBE+D3 single point with band energies (12 atoms, 864 k-points, bands at 12 k-points, spin-polarised): 40 s on 4 vCPUs (Intel Xeon).", "s-dftd3, D3 dispersion energies at several volumes (12 atoms): 1 s on 4 vCPUs (AMD EPYC).", "Together these used 2.5 vCPU-hours."]}}